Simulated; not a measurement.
{"formula": "Rb2Tl2GeO4", "space_group": "P2_1/m", "property": "spin–orbit splittings at the band edges", "method": {"name": "r²SCAN with spin–orbit coupling", "program": "dft", "known_error": "In our tests on 11 semiconductors with no atom heavier than tellurium, r²SCAN's split-off energies were typically 5% under the measured ones (in Carrier and Wei, arXiv:cond-mat/0403409), while its gaps are usually too narrow, and its spin splittings have had only one test against measurement (Sakano et al., arXiv:1205.3005)."}, "notes": ["The bands, and so the gap, were made self-consistent with spin–orbit coupling, with no atom moved.", "The crystal has an inversion, which with time reversal keeps every level twofold, so no band's spins are split.", "Coordinates of k are in the reciprocal axes of the conventional cell.", "The remaining notes are on the crystal's structure and ground state.", "The gap in r²SCAN+rVV10 is typically 20 to 30% too narrow, by our tests."], "values": {"r²SCAN_gap_without_the_coupling_eV": 2.13, "r²SCAN_gap_with_the_coupling_eV": 2.05, "valence_top_at": "near k = (0, 0.23, 0)", "conduction_bottom_at": "near k = (0, 0.06, 0)", "valence_spin_splitting_meV": 0, "valence_spin_splitting_coefficient_α_eV_Å": 0, "conduction_spin_splitting_meV": 0, "conduction_spin_splitting_coefficient_α_eV_Å": 0}, "structure": {"cell": {"a": 5.704, "b": 5.862, "c": 10.97, "beta": 98.52}, "sites": [["Rb", "2e", 0.1965, 0.25, 0.2967], ["Rb", "2e", 0.7655, 0.25, 0.492], ["Tl", "2e", 0.5856, 0.25, 0.089], ["Tl", "2e", 0.9823, 0.25, 0.8973], ["Ge", "2e", 0.3468, 0.25, 0.7027], ["O", "2e", 0.2728, 0.25, 0.5431], ["O", "2e", 0.6578, 0.25, 0.7392], ["O", "4f", 0.2097, 0.0143, 0.7684]], "relaxed_in": "r²SCAN+rVV10", "starting_structure": "a calculated one from the Open Quantum Materials Database"}, "ground_state": {"method": "r²SCAN+rVV10", "program": "dft", "energy_above_hull_meV_per_atom": 0, "magnetic_order": "none"}, "notes_on_the_results": {"notes": ["Without the coupling, neither edge is a threefold level that lies clear of the other bands, so no split-off energy is given.", "The remaining notes are on the crystal's structure and ground state.", "The crystal's relaxation began in space group P-1 with 18 atoms in the primitive cell, and ended within 0.03 Å of the higher symmetry of space group P2_1/m."]}, "run_times": {"this_property": ["r²SCAN single point (18 atoms, 32 k-points): 20 s on 4 vCPUs (Intel Xeon).", "r²SCAN single point (18 atoms, 120 k-points): 27 s on 16 vCPUs (Intel Xeon).", "r²SCAN single point with band energies, 3 runs (18 atoms, 32 k-points): from 8 s (bands at 15 k-points) to 16 s (bands at 107 k-points) on 16 vCPUs (Intel Xeon), summing to 36 s.", "r²SCAN+SOC single point with band energies (18 atoms, 32 k-points, with a search for the band edges over many further k-points): 34 s on 16 vCPUs (Intel Xeon).", "Together these used 27 vCPU-minutes."]}}